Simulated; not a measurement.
{"formula": "La4N2S3", "space_group": "C2/m", "property": "electric field gradients and quadrupole couplings", "method": {"name": "r²SCAN+rVV10", "program": "dft", "known_error": "In our tests on 74 crystals, 83 quadrupole couplings of various elements lay typically 10% from the measured ones, and within 25% four times in five, though small ones can be far off."}, "notes": ["The gradients are for atoms at rest. Vzz is the tensor's principal value of largest size. A coupling is the size of eQVzz/h, for the isotope's tabulated quadrupole moment Q (Stone, IAEA, INDC(NDS)-0833, 2021). A site's number counts its element's sites in the structure's order.", "The remaining notes are on the crystal's structure and ground state.", "The gap in r²SCAN+rVV10 is typically 20 to 30% too narrow, by our tests."], "caution": "The crystal's structure or ground state is in some doubt; see the notes after the results.", "values": {"sites": {"La1": {"Vzz_1e21_V_per_m2": 17.7, "asymmetry": 0.09, "isotope": "139La", "quadrupole_coupling_size_MHz": 88.2, "highest_NQR_line_MHz": 18.9}, "La2": {"Vzz_1e21_V_per_m2": -11.4, "asymmetry": 0.03, "isotope": "139La", "quadrupole_coupling_size_MHz": 56.9, "highest_NQR_line_MHz": 12.2}, "N": {"Vzz_1e21_V_per_m2": -1.71, "asymmetry": 0.25, "Vzz_axis": "at 17° to its shortest bond (to La)", "isotope": "14N", "quadrupole_coupling_size_MHz": 0.844, "highest_NQR_line_MHz": 0.686}, "S1": {"Vzz_1e21_V_per_m2": 1.28, "asymmetry": 0.35, "isotope": "33S", "quadrupole_coupling_size_MHz": 2.15, "highest_NQR_line_MHz": 1.1}, "S2": {"Vzz_1e21_V_per_m2": 0.63, "asymmetry": 0.36, "isotope": "33S", "quadrupole_coupling_size_MHz": 1.06, "highest_NQR_line_MHz": 0.54}}}, "structure": {"cell": {"a": 13.697, "b": 4.08, "c": 10.652, "beta": 131.17}, "sites": [["La", "4i", 0.2555, 0, 0.3609], ["La", "4i", 0.4365, 0, 0.1384], ["N", "4i", 0.349, 0, 0.6434], ["S", "2a", 0, 0, 0], ["S", "4i", 0.1597, 0, 0.7729]], "relaxed_in": "r²SCAN+rVV10", "starting_structure": "a calculated one from the Open Quantum Materials Database"}, "ground_state": {"method": "r²SCAN+rVV10", "program": "dft", "energy_above_hull_meV_per_atom": 15, "magnetic_order": "none"}, "notes_on_the_results": {"notes": ["By Löwdin's projections, N's p orbital along the axis of Vzz holds 1.37 electrons, and the two across it 1.36 each on average. These counts move charge from anions to cations, so they compare only between sites with like neighbours, and to about 0.03 electron. In our tests an imbalance of under 0.2 electron followed the gradient poorly.", "The remaining notes are on the crystal's structure and ground state.", "The crystal lies 15 meV per atom above another structure of this formula, one from the Materials Project in space group Pnnm."]}, "run_times": {"this_property": ["r²SCAN+rVV10 single point with electric field gradients (9 atoms, 180 k-points): 26 s on 4 vCPUs (AMD EPYC).", "r²SCAN+rVV10 single point (9 atoms, 180 k-points): 32 s on 4 vCPUs (AMD EPYC).", "Together these used 3.9 vCPU-minutes."]}}